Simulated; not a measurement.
{"formula": "AgB2PO6", "space_group": "C2/c", "property": "spin–orbit splittings at the band edges", "method": {"name": "r²SCAN with spin–orbit coupling", "program": "dft", "known_error": "In our tests on 11 semiconductors with no atom heavier than tellurium, r²SCAN's split-off energies were typically 5% under the measured ones (in Carrier and Wei, arXiv:cond-mat/0403409), while its gaps are usually too narrow, and its spin splittings have had only one test against measurement (Sakano et al., arXiv:1205.3005)."}, "notes": ["The bands, and so the gap, were made self-consistent with spin–orbit coupling, with no atom moved.", "The crystal has an inversion, which with time reversal keeps every level twofold, so no band's spins are split.", "Coordinates of k are in the reciprocal axes of the conventional cell.", "The remaining notes are on the crystal's structure and ground state.", "r²SCAN+rVV10 puts Cu's and Ag's filled d levels too high, so such a compound's gap is typically 0.8 to 1.5 eV too narrow, and can close."], "structure": {"cell": {"a": 9.995, "b": 10.351, "c": 4.627, "beta": 111.7}, "sites": [["Ag", "4e", 0, 0.0742, 0.25], ["B", "8f", 0.191, 0.4533, 0.0667], ["P", "4e", 0, 0.7258, 0.25], ["O", "8f", 0.0792, 0.3698, 0.032], ["O", "8f", 0.1097, 0.199, 0.6701], ["O", "8f", 0.2416, 0.4727, 0.8293]], "relaxed_in": "r²SCAN+rVV10", "starting_structure": "a calculated one from the Alexandria database"}, "values": {"r²SCAN_gap_without_the_coupling_eV": 2.58, "r²SCAN_gap_with_the_coupling_eV": 2.55, "valence_top_at": "zone-boundary point k = (0, 1, 0)", "conduction_bottom_at": "Γ", "valence_spin_splitting_meV": 0, "valence_spin_splitting_coefficient_α_eV_Å": 0, "conduction_spin_splitting_meV": 0, "conduction_spin_splitting_coefficient_α_eV_Å": 0}, "ground_state": {"method": "r²SCAN+rVV10", "program": "dft", "energy_above_hull_meV_per_atom": 105, "magnetic_order": "none"}, "notes_on_the_results": {"notes": ["Without the coupling, neither edge is a threefold level that lies clear of the other bands, so no split-off energy is given."]}, "run_times": {"this_property": ["r²SCAN single point (20 atoms, 45 k-points): 9 s on 4 vCPUs (AMD EPYC).", "r²SCAN single point (20 atoms, 192 k-points): 11 s on 16 vCPUs (AMD EPYC).", "r²SCAN single point with band energies (20 atoms, 45 k-points, bands at 84 k-points): 9 s on 16 vCPUs (AMD EPYC).", "r²SCAN single point with band energies (20 atoms, 45 k-points, bands at 10 k-points): 10 s on 4 vCPUs (AMD EPYC).", "r²SCAN+SOC single point with band energies (20 atoms, 45 k-points, with a search for the band edges over many further k-points): 10 s on 16 vCPUs (AMD EPYC).", "Together these used 9.3 vCPU-minutes."]}}